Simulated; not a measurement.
{"formula": "La2CoIrO6", "space_group": "P2_1/c", "property": "infrared spectrum", "method": {"name": "PBEsol+U (U = 3.32 eV on Co and 2.5 eV on Ir), from the harmonic vibrations at Γ and the Born charges", "program": "dft", "known_error": "In our tests of r²SCAN on 200 measured infrared and Raman lines of 41 crystals, half of the frequencies were within 1.6% and nine in ten within 7%, soft ones worst, but no intensity was compared with a measurement; none of those tests was on a magnet or was in PBEsol+U."}, "notes": ["By symmetry, the optical modes are 12Ag + 12Bg, seen in Raman spectra alone; and 17Au + 16Bu, seen in infrared spectra alone.", "Only a few kinds of bond are examined in naming a mode's motion, so it may also stretch others.", "The lines are at their harmonic, transverse frequencies. Stability away from Γ wasn't calculated. Intensities are areas, averaged over directions and for a mole of the formula as it's written. A relative one has the largest as 100, and is null where symmetry forbids the line. Brackets give the direction of the field that is absorbed. Only the main shares of the kinetic energy are given.", "The values leave out spin–orbit coupling.", "The remaining notes are on the crystal's structure and ground state.", "The magnetic orders were compared without spin–orbit coupling, which is strong on Ir, and can change which is lowest.", "r²SCAN+U can choose the wrong magnetic order, or give one to a crystal that really has none."], "caution": "Some of these results are doubtful; see the notes after them.", "structure": {"cell": {"a": 5.503, "b": 5.815, "c": 9.533, "beta": 124.41}, "sites": [["La", "4e", 0.2311, 0.0553, 0.7475], ["Co", "2a", 0, 0, 0], ["Ir", "2d", 0.5, 0, 0.5], ["O", "4e", 0.1557, 0.2025, 0.4515], ["O", "4e", 0.2676, 0.7074, 0.4577], ["O", "4e", 0.3365, 0.0233, 0.253]], "relaxed_in": "r²SCAN+U (U = 2.3 eV on Co)", "starting_structure": "a calculated one from the Materials Project"}, "values": {"infrared_active_lines": 33, "strongest_line_cm-1": null}, "ground_state": {"method": "r²SCAN+U", "program": "dft", "energy_above_hull_meV_per_atom": 0, "magnetic_order": "ferromagnetic"}, "notes_on_the_results": {"notes": ["In r²SCAN+U the gap is under 0.3 eV, so the crystal was relaxed again in PBEsol+U, with a U of 3.32 eV on Co and 2.5 eV on Ir. These results are for that crystal, and the structure that is given is the one from which it began. The new cell is 1.8% smaller, and its gap on the k-mesh is 0.31 eV. In PBEsol+U the gap is only 0.29 eV, under the 0.3 eV that we ask of an infrared spectrum. So the spectrum's numbers are only as calculated, and none but the number of lines counts as a value.", "The second strongest line, at 574 cm⁻¹, is 99% as strong as the strongest, so a small error could make them change places.", "The Born charges, as means over directions and each element's atoms, are 4.38 for La, 2.22 for Co, 3.32 for Ir and −2.38 for O. A line's dipole needn't follow from the mean Born charges, since their principal values run from 2.52 to 4.05 for Ir and from −3.51 to −1.58 for O.", "The remaining notes are on the crystal's structure and ground state.", "The crystal has moments on Ir, which has no U, and in our tests on such compounds so narrow a gap in r²SCAN+U was typically a seventh of HSE06's."]}, "run_times": {"this_property": ["PBEsol+U single point, 8 runs (20 atoms, spin-polarised): from 11 s (24 k-points, light settings) to 31 s (36 k-points) on 4 vCPUs (AMD EPYC), summing to 2.4 min.", "PBEsol+U single point, 2 runs (20 atoms, spin-polarised): 23 s (160 k-points) and 24 s (192 k-points) on 16 vCPUs (AMD EPYC).", "PBEsol+U search for the lowest filling of the orbitals, 2 runs (20 atoms, 12 k-points, spin-polarised, light settings): 11 s to 2.1 min each on 4 vCPUs (AMD EPYC).", "PBEsol+U relaxation (20 atoms, 72 k-points, spin-polarised, 7 steps): 32 s on 16 vCPUs (AMD EPYC).", "PBEsol+U single point with band energies, 3 runs (20 atoms, 160 k-points, spin-polarised): from 22 s (bands at 44 k-points) to 42 s (bands at 164 k-points) on 16 vCPUs (AMD EPYC), summing to 90 s.", "PBEsol+U DFPT Γ-point phonons, permittivity and Born charges with their ground state (20 atoms, 160 k-points, 192-point k-mesh for the field's response in a reduced basis, spin-polarised): 48 min on 32 vCPUs (AMD EPYC).", "Together these used 27 vCPU-hours."]}}